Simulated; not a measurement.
{"subject": "a clean grain boundary", "material": "MgO (rock salt)", "boundary": "Σ9 (111)/(-1-15)[1-10] asymmetric tilt boundary", "method": "Plane-wave PAW DFT in our DFT code, at 0 K, without vibrations or spin–orbit coupling. The cell is a periodic bicrystal of 176 atoms, with two equivalent boundaries about 19 Å apart. r²SCAN relaxed its atoms (to 0.01 eV/Å, from a shaken start in place of the program's test for saddles) and its third vector, with the other two held at r²SCAN's bulk lattice. The boundary's energy is the bicrystal's excess over the perfect crystal, on the same k-points in the plane. The work of separation is the energy to part one boundary into two faces in the same repeat, so it has no plastic work and no larger reconstruction. The faces are as the cut leaves them, and may keep part of the boundary. r²SCAN relaxed the faces on a coarser mesh, and their energy is on the bicrystal's. The values in HSE06 and PBEsol are single points on r²SCAN's structures, scaled evenly to each method's own bulk volume. The bicrystal's mesh has 9 k-points (6 in HSE06), a Gaussian smearing of 0.01 eV is extrapolated to none, and the smooth cutoff's middle is 540 eV in r²SCAN, 510 eV in HSE06 and 510 eV in PBEsol. The search for lower electronic states was on for these energies.", "search": "Potentials only proposed the structures. 2,454 trials, many with annealing, varied the grains' slide and the boundary's number of atoms, in repeats of up to 2 coincidence cells, at the crystal's own composition. Most ran on the learned potential NEP89, and the learned potential PET-MAD ranked the best. The first two searches, which were independent, did not end on the same energy. r²SCAN relaxed 6 candidates, and this is the lowest that ended soundly, or the simplest within 0.003 J/m² plus 0.7% of it. The cut is the weakest that the potential found among 60 flat and wavy ones.", "lab_check": "Too few measurements could be compared to pass or fail our energies of oxides' boundaries. The mean error of r²SCAN was 0.83 J/m² for 2 loosely measured polycrystals, MgO and Al₂O₃ (45% of their size). Two or three ordered boundaries stood for each.", "our_tests": "These are of samples from all our crystals. Of 62 boundaries searched again, about three times as long and from other seeds, 4 fell by 3 to 5% in energy and no other by over 1%. In 30, grains 1.7 times as thick changed the energy by 1.3% on average (at most 6.5%), and the excess volume by 0.03 Å (10% of its mean). Relaxing 13 again, with no symmetry and the program's own tolerances and test for saddles, left 12 within 0.5%, while one grain of the other transformed. On six, VASP's r²SCAN was within 3% of our DFT code's in the work of separation, and in the energy within 4%, or 0.003 J/m² for a twin of 0.02.", "doubts": ["Its work of separation is an upper bound, as a larger repeat or a further search may find a weaker cut."], "geometry": {"disorientation_deg": 38.9, "lower_grain's_directions": {"x": "[1-10]", "y": "[11-2]"}, "r²SCAN_lattice_constants_A": [4.204, 4.204, 4.204], "in_series": ["the misorientation of the (114) twin, on other planes through [1-10], at 35.3° (the plane's inclination to (114))"]}, "boundary_energy_J_m2": {"r²SCAN": 2.408, "HSE06": 2.281, "PBEsol": 2.273}, "work_of_separation_J_m2": {"r²SCAN": 1.77, "HSE06": 1.61, "PBEsol": 1.64}, "agreement": "The methods agree on the sign of the boundary's energy, and span 6% of r²SCAN's value. The methods agree on the sign of the work of separation, and span 9% of r²SCAN's value.", "r²SCAN_plain_faces": {"about": "r²SCAN relaxed the perfect crystal's slab, 14 Å thick or more and in its smallest repeat, at the flat cut on this plane that the potential found weakest. Where the grains' planes differ, it's the mean of their two slabs. Those faces may be polar, and then lie far above the reconstructed ones that a real crystal would have. The work to those faces is the work of that cleaving less the boundary's energy.", "work_of_cleaving_the_perfect_crystal_J_m2": 8.32, "work_of_separation_to_those_faces_J_m2": 5.91}, "r²SCAN_form": {"about": "A bond joins unlike atoms within 2.63 Å, so any between like atoms go uncounted. An atom is disturbed if its nearest shells, of twelve or more atoms, lie, as a root mean square, over a tenth of the shortest bond from their places in either grain. A hole's radius is the distance from its middle to the nearest nucleus. Counts are for one boundary.", "excess_volume_A3_per_A2": 1.26, "repeat_in_coincidence_cells": 2, "repeat's_area_A2": 45.9, "the_boundary's_plane_is": "no mirror or glide plane", "disturbed_atoms_per_nm2": 61.0, "net_bonds_missing_per_nm2": 21.8, "bonds_cut_in_separation_per_nm2": 13.1, "shortest_distances_A": {"bicrystal": {"Mg–Mg": 2.69, "Mg–O": 1.9, "O–O": 2.67}, "bulk": {"Mg–Mg": 2.97, "Mg–O": 2.1, "O–O": 2.97}}, "roomiest_hole's_radius_A": {"bicrystal": 3.38, "bulk": 1.82}}, "r²SCAN_sites": {"about": "The 12 most disturbed of the boundary's unlike sites, and then the bulk's.", "columns": ["element", "height_over_the_boundary_A", "in_each_repeat", "bonds", "shortest_bond_A", "mean_bond_A", "voronoi_volume_A3", "bader_charge_e"], "rows": [["Mg", -0.67, 1, 5, 1.9, 2.09, 11.6, 1.72], ["O", -1.83, 1, 4, 1.9, 1.95, 15.1, -1.71], ["O", 0.7, 1, 6, 2.06, 2.15, 10.4, -1.74], ["O", 0.8, 1, 5, 2.01, 2.05, 11.0, -1.73], ["Mg", 1.37, 1, 5, 1.98, 2.04, 10.0, 1.73], ["Mg", 1.37, 1, 5, 1.98, 2.04, 10.0, 1.73], ["Mg", -0.54, 1, 5, 2.05, 2.08, 12.0, 1.75], ["Mg", -0.55, 1, 5, 2.02, 2.07, 12.0, 1.74], ["Mg", 2.04, 1, 5, 2.04, 2.08, 13.2, 1.74], ["Mg", 2.03, 1, 5, 2.06, 2.08, 13.3, 1.74], ["O", 1.68, 1, 5, 2.02, 2.05, 14.1, -1.73], ["O", -1.72, 1, 5, 2.02, 2.04, 12.4, -1.73], ["Mg", "bulk", null, 6, 2.1, 2.1, 9.3, 1.74], ["O", "bulk", null, 6, 2.1, 2.1, 9.3, -1.74]]}, "band_edges_eV": {"about": "The bicrystal's levels are of its sampled k-points alone, which can miss their extremes by tenths of an eV, and a level within about 0.05 eV of an edge can't be told from it. The grains' edges are the perfect crystal's, aligned by the potentials at the atoms in their middles, and where the grains differ, the edge nearer to midgap is taken, and their offset alone narrows the cell's gap. A level beyond its edge, or a gap wider than the crystal's, comes from that sampling or the thin grains, and means only that no level was found in the gap there.", "r²SCAN": {"gap": 3.85, "the_perfect_crystal's_gap": 5.69, "highest_filled_level_over_the_valence_edge": 0.18, "lowest_empty_level_over_the_conduction_edge": -1.56, "upper_grain's_edges_over_the_lower's": 0.1}, "HSE06": {"gap": 4.88, "the_perfect_crystal's_gap": 6.55, "highest_filled_level_over_the_valence_edge": 0.15, "lowest_empty_level_over_the_conduction_edge": -1.44, "upper_grain's_edges_over_the_lower's": 0.08}, "PBEsol": {"gap": 3.25, "the_perfect_crystal's_gap": 4.62, "highest_filled_level_over_the_valence_edge": 0.18, "lowest_empty_level_over_the_conduction_edge": -1.1, "upper_grain's_edges_over_the_lower's": 0.08}}, "r²SCAN_other_forms": [{"repeat_in_coincidence_cells": 2, "boundary_energy_J_m2": 2.507, "excess_volume_A3_per_A2": 1.3}, {"repeat_in_coincidence_cells": 1, "boundary_energy_J_m2": 2.556, "excess_volume_A3_per_A2": 0.9}], "r²SCAN_structure": {"about": "The relaxed bicrystal, in Cartesian Å. One boundary lies at z = 19.06, and the other at about -1.", "cell": [[5.945, 0.0, 0.0], [-1.486, 7.723, 0.0], [-1.494, -3.063, 38.123]], "atoms": ["O 0.05 1.70 0.41", "O 2.93 1.69 0.42", "O 1.52 4.28 0.43", "O 4.44 4.25 0.44", "O -0.01 6.96 0.55", "Mg 0.00 5.22 1.46", "Mg 4.47 2.50 1.53", "Mg 1.47 2.60 1.62", "Mg 2.98 5.00 1.65", "Mg 0.10 0.08 1.68", "Mg 2.87 0.08 1.68", "O 4.46 0.82 2.77", "O 4.42 6.03 2.78", "O 1.53 6.03 2.78", "O 0.00 3.42 2.84", "O 2.97 3.40 2.86", "O 1.48 0.89 2.91", "Mg 4.47 4.28 4.01", "Mg 2.97 6.85 4.02", "Mg 1.48 4.29 4.03", "Mg 0.00 6.86 4.05", "Mg 0.00 1.74 4.06", "Mg 2.97 1.73 4.07", "O 0.00 5.16 5.24", "O 2.97 5.15 5.24", "O -0.01 0.00 5.25", "O 2.98 0.00 5.25", "O 4.46 2.57 5.26", "O 1.48 2.58 5.28", "Mg -1.49 6.01 6.46", "Mg 1.49 6.01 6.46", "Mg 2.97 3.44 6.47", "Mg 4.46 0.85 6.47", "Mg 1.49 0.86 6.47", "Mg 0.00 3.43 6.47", "O 0.00 6.86 7.67", "O 4.46 4.29 7.68", "O 2.97 6.86 7.68", "O 1.49 4.29 7.68", "O 2.97 1.71 7.68", "O 0.00 1.71 7.68", "Mg 0.00 5.15 8.89", "Mg 1.49 2.57 8.89", "Mg 2.97 5.15 8.89", "Mg 0.00 0.00 8.89", "Mg 2.97 0.00 8.89", "Mg 4.46 2.57 8.89", "O -1.49 6.01 10.10", "O 1.49 6.01 10.10", "O 2.97 3.43 10.11", "O 1.49 0.86 10.11", "O 0.00 3.43 10.11", "O 4.46 0.86 10.11", "Mg 4.46 4.29 11.32", "Mg 1.49 -0.85 11.32", "Mg 4.46 -0.86 11.32", "Mg 1.49 4.29 11.32", "Mg 2.97 1.72 11.32", "Mg 0.00 1.72 11.33", "O 2.97 5.14 12.51", "O 0.00 5.16 12.53", "O 2.97 0.00 12.54", "O 0.01 0.00 12.54", "O 1.48 2.58 12.54", "O 4.46 2.57 12.55", "Mg 1.49 5.99 13.72", "Mg -1.49 5.99 13.73", "Mg 4.46 0.87 13.74", "Mg 2.98 3.43 13.76", "Mg 1.49 0.87 13.76", "Mg -0.01 3.44 13.78", "O 4.46 -0.89 14.87", "O 1.48 4.32 14.92", "O -1.48 4.30 14.95", "O 2.93 1.70 15.00", "O 0.04 1.70 15.01", "O 1.48 -0.82 15.01", "Mg -0.10 -0.08 16.10", "Mg 3.07 -0.08 16.10", "Mg 1.47 2.73 16.14", "Mg 2.99 5.12 16.16", "Mg -0.01 5.22 16.26", "Mg 4.46 2.50 16.33", "O 4.46 0.76 17.23", "O 0.02 3.47 17.34", "O 2.94 3.44 17.36", "O 1.53 6.03 17.37", "O -1.54 6.02 17.37", "Mg 4.46 -0.74 18.39", "Mg 1.47 4.26 18.52", "Mg -1.48 4.24 18.52", "O 2.97 4.99 19.76", "O 0.00 4.82 19.86", "Mg 0.08 -1.58 20.43", "O 4.46 -0.15 20.43", "Mg 2.89 -1.58 20.43", "O 1.48 -0.16 20.74", "Mg 0.00 1.23 21.09", "Mg 2.96 1.23 21.10", "O 1.49 2.60 21.46", "O -1.50 2.58 21.46", "Mg 2.97 4.03 21.73", "Mg 0.00 3.99 21.75", "O -1.50 5.50 22.30", "O 1.50 5.50 22.31", "Mg 1.48 -0.79 22.76", "Mg 4.46 -0.82 22.77", "O -0.02 0.61 23.10", "O 2.99 0.61 23.10", "Mg 1.49 2.07 23.49", "Mg -1.49 2.06 23.49", "O 0.00 3.47 23.89", "O 2.97 3.47 23.90", "Mg 1.48 4.89 24.29", "Mg -1.49 4.89 24.29", "O 1.48 -1.38 24.73", "O 4.46 -1.39 24.74", "Mg -0.01 0.05 25.14", "Mg 2.97 0.05 25.14", "O 1.48 1.47 25.52", "O -1.49 1.47 25.53", "Mg 2.97 2.90 25.93", "Mg 0.00 2.90 25.93", "O 1.48 4.33 26.33", "O -1.49 4.33 26.33", "Mg 1.48 -1.96 26.74", "Mg 4.46 -1.96 26.74", "O 2.97 -0.53 27.15", "O 0.00 -0.53 27.15", "Mg 1.48 0.90 27.56", "Mg -1.49 0.90 27.56", "O 2.97 2.33 27.95", "O 0.00 2.33 27.95", "Mg -1.49 3.76 28.35", "Mg 1.48 3.76 28.35", "O 0.00 5.19 28.76", "O 2.97 5.19 28.76", "Mg 0.00 -1.10 29.17", "Mg 2.97 -1.10 29.17", "O 1.48 0.33 29.58", "O -1.49 0.33 29.58", "Mg 0.00 1.76 29.98", "Mg 2.97 1.76 29.98", "O -1.49 3.19 30.38", "O 1.48 3.19 30.39", "Mg -0.01 4.61 30.77", "Mg 2.97 4.61 30.77", "O 0.00 -1.67 31.17", "O 2.97 -1.68 31.18", "Mg 1.48 -0.23 31.62", "Mg -1.49 -0.23 31.61", "O 0.00 1.19 32.01", "O 2.97 1.18 32.02", "Mg -1.49 2.59 32.41", "Mg 1.48 2.59 32.42", "O -0.02 4.05 32.81", "O 2.99 4.05 32.81", "Mg 0.00 -2.24 33.14", "Mg 2.97 -2.27 33.15", "O 1.47 -0.84 33.60", "O -1.48 -0.84 33.61", "Mg 2.97 0.67 34.16", "Mg 0.00 0.63 34.18", "O -1.48 2.08 34.44", "O 1.47 2.06 34.45", "Mg 0.00 3.43 34.81", "Mg 2.96 3.43 34.82", "O 1.48 4.82 35.17", "Mg 1.57 -1.49 35.48", "O -1.49 4.81 35.48", "Mg -1.57 -1.48 35.48", "O 2.97 -0.16 36.05", "O 0.00 -0.33 36.14", "Mg -1.50 0.42 37.39", "Mg 1.50 0.40 37.39", "Mg 0.00 -2.32 37.52"]}, "run_times": ["search for the boundary's low forms, on the learned potential NEP89 (in LAMMPS) and the learned potential PET-MAD, 4 runs: 805 to 1,163 s each on 16 vCPUs (AMD EPYC).", "r²SCAN relaxation of the bulk, in our DFT code (2 atoms): 5 s on 16 vCPUs (AMD EPYC).", "r²SCAN relaxation of one form of the boundary, with single points of it and of the perfect crystal, in our DFT code, 6 runs (90 to 176 atoms): 81 to 285 s each on 16 vCPUs (AMD EPYC, Intel Xeon).", "r²SCAN single points of the bicrystal and the perfect crystal, in our DFT code (176 atoms): 380 s on 32 vCPUs (Intel Xeon).", "search for the weakest cut, on the learned potential PET-MAD (176 atoms): 131 s on 16 vCPUs (AMD EPYC).", "r²SCAN relaxation and single point of the cleaved cell, in our DFT code (176 atoms): 269 s on 32 vCPUs (AMD EPYC).", "HSE06 relaxation of the bulk, in our DFT code (2 atoms): 25 s on 16 vCPUs (AMD EPYC).", "HSE06 single points of the bicrystal and the perfect crystal, in our DFT code (176 atoms): 103 s on one H100.", "HSE06 single point of the cleaved cell, in our DFT code (176 atoms): 67 s on one H100.", "PBEsol relaxation of the bulk, in our DFT code (2 atoms): 5 s on 16 vCPUs (AMD EPYC).", "PBEsol single points of the bicrystal and the perfect crystal, in our DFT code (176 atoms): 15 s on one H100.", "PBEsol single point of the cleaved cell, in our DFT code (176 atoms): 12 s on one H100.", "r²SCAN single points of the bicrystal and the perfect crystal, in our DFT code, 2 runs (94 to 168 atoms): 16 s each on one H100.", "search for the perfect crystal's weakest flat cut, on the learned potential PET-MAD (12 atoms): 19 s on 8 vCPUs (Intel Xeon).", "r²SCAN relaxation and single point of the cleaved cell, in our DFT code, 2 runs (12 to 36 atoms): 629 to 3,496 s each on 8 vCPUs (Intel Xeon)."]}